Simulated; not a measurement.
{"step": "SiHOC(CH3)(CHC(CH3)(O))* → acac* + SiH*", "abbreviations": {"acac": "acetylacetonate, C5H7O2"}, "face": "Ni(111)", "about": "Part of a network of reactions for the thermal atomic layer deposition of Ni on itself. The slab was cut from the crystal at rev-vdW-DF2's lattice (a = 3.497 Å), and is 6.1 Å thick, with its lowest 50% of atoms held. It's a magnet in rev-vdW-DF2, with up to 0.7 μB on an atom, and the learned potentials that proposed its structures take no spin. In rev-vdW-DF2's tests of this slab with Cl, CO and an adatom, a finer k-mesh than the energies' moved an energy of adsorption by up to 0.01 eV (0.8%), a wider cell (where the site was the same) by 0.007 eV (0.4%), and more held layers by 0.01 eV (0.6%), where the percentages are of those energies' mean size. r²SCAN+rVV10 makes the clean slab a stronger magnet than rev-vdW-DF2 does (0.81 μB an atom against 0.65), and can stand apart on it: counted from CH₄ and H₂, it puts a C atom 0.48 eV higher, against at most 0.13 on the pure metals without spin.", "method": "Plane-wave PAW DFT in our DFT code. rev-vdW-DF2 made the structures and vibrations, from starts that learned potentials proposed, and r²SCAN+rVV10, optB88-vdW and RPBE are single points on those structures. optB88-vdW is close kin to rev-vdW-DF2, so their agreement shows little, and RPBE has no dispersion, so it binds large fragments too weakly. A star marks what is adsorbed. Each fragment is alone in its cell on a clean face, where a film that grows is crowded and rough. Energies are electronic, with no zero-point energy unless they say so. The slab is Ni64, with its lowest 32 atoms held, in a cell of 0.85 nm² by 22.5 Å, with a dipole correction. Its k-mesh is 2×2 shifted for structures and 3×3 shifted for energies, which are extrapolated from a Gaussian smearing of 0.2 eV. Each energy had a search for lower electronic states. rev-vdW-DF2's also tested for a magnet, and the other methods have spin only where it found one. Wavenumbers are with the slab held still, so by the reduced mass the stretch of a bond to one of its atoms is too low, by up to about half where that atom is much the lighter. Reactants and products are each at their lowest found, and apart, from runs that aren't among those timed here. Atoms count as bonded within 1.22 times the sum of their covalent radii plus 0.1 Å, and hollows of different stacking aren't told apart.", "search": "The learned potential PET-MAD began 18 scans and 40 guesses with the bonds half made, and refined the lowest, which it also tried at 24 other places. Another learned potential climbed from 32 copies of the lowest tops. DFT tried 3 of the lowest paths, and a lower one may exist. Moves between sites and conformers are taken to be faster than the step. One calculator jumped between all these structures, which is the likely cause of any warning on its trajectory's energy.", "known_errors": ["Against 15 barriers of small molecules on Ru, Rh, Ir and NiAl, derived from measurements (three are those of functionals that match molecular beams, one of them RPBE), the mean absolute error was 0.41 eV (46% of the mean size) in rev-vdW-DF2, 0.50 (55%) in r²SCAN+rVV10, 0.35 (39%) in optB88-vdW and 0.16 (18%) in RPBE. On average rev-vdW-DF2 put the 7 from the gas 0.56 eV (77%) too low, the 5 splittings on the surface 0.29 eV (31%) too low and the 3 recombinations 0.28 eV (22%) too high. In rev-vdW-DF2, 29 differences between them of over 0.2 eV (0.87 on average) were 58% off, and 86% had the right sign. So rev-vdW-DF2 missed our pass mark (0.2 eV and 25%, with differences under 50% off and 85% right in sign). RPBE met it. Trends between faces are barely tested. No measured case had a halogen, a precursor or a large ligand, or was on Mo or a silicide.", "A random 162 steps were searched again on PET-MAD alone, about three times as hard and from another seed. In rev-vdW-DF2 its top was over 0.1 eV lower (about 14% of a typical barrier) in 24, and that much higher in 11. Only 10 of the lower ones were converged saddles that lead to the products, and those were at most 0.5 eV lower.", "As a test of the program alone, VASP made r²SCAN+rVV10 single points on the same structures for 1099 steps of smaller fragments without spin. Its barriers differed from our DFT code's by a mean 0.004 eV (0.6% of their mean size), and by at most 0.03."], "outcome": "The top is a saddle that was converged on DFT's forces, with a negative curvature along its mode. DFT relaxations from its two sides gave the structures before and after it. Those could stop at 0.05 eV/Å, so either may be a shelf and no true minimum.", "top_above_the_reactants_eV": {"rev-vdW-DF2": 0.75, "r²SCAN+rVV10": 0.71, "optB88-vdW": 0.7, "RPBE": 0.71, "range": "0.05 eV, 7% of their mean size (0.05 eV without RPBE)"}, "reaction_energy_eV": {"rev-vdW-DF2": 0.38, "r²SCAN+rVV10": 0.28, "optB88-vdW": 0.38, "RPBE": 0.36, "range": "0.10 eV, 29% of their mean size (0.10 eV without RPBE)", "signs": "agree"}, "rates": {"about": "By transition-state theory, at kT/h over the highest in free energy of the top and the two sides, with no tunnelling, diffusion or count of equivalent paths. Where two fragments meet, a constant is per site, and is to be multiplied by both coverages. The adsorbate's atoms vibrate harmonically on a rigid slab, with imaginary modes and those under 50 cm⁻¹ raised to that, which understates the entropy of what is loosely bound.", "°C": [200, 300, 400], "forward": {"rev-vdW-DF2_zero_point_change_to_the_top_eV": -0.02, "rev-vdW-DF2_prefactor_over_the_top_at_300_°C_per_s": "8.1e+12", "log10_rate_constant_per_s": {"rev-vdW-DF2": [5.1, 6.5, 7.5], "r²SCAN+rVV10": [5.5, 6.8, 7.8], "optB88-vdW": [5.7, 7.0, 7.9], "RPBE": [5.5, 6.9, 7.8], "range": [0.6, 0.5, 0.4], "range_without_RPBE": [0.6, 0.5, 0.4]}}, "backward": {"rev-vdW-DF2_zero_point_change_to_the_top_eV": -0.02, "rev-vdW-DF2_prefactor_over_the_top_at_300_°C_per_s": "9.1e+12", "log10_rate_constant_per_s": {"rev-vdW-DF2": [9.2, 9.8, 10.3], "r²SCAN+rVV10": [8.6, 9.4, 9.9], "optB88-vdW": [9.8, 10.3, 10.8], "RPBE": [9.4, 10.1, 10.5], "range": [1.2, 0.9, 0.9], "range_without_RPBE": [1.2, 0.9, 0.9]}}}, "in_rev-vdW-DF2": {"apart": {"SiHOC(CH3)(CHC(CH3)(O))*": "C to 1 Ni (×2); O to 2 Ni; C to 2 Ni; Si to 3 Ni", "acac*": "C to 1 Ni (×2); O to 2 Ni (×2); C to 2 Ni", "SiH*": "Si to 3 Ni"}, "along_the_path": {"before": {"eV_against_the_top_on_the_structures_mesh": -0.49, "parting_O14–Si15_Å": 1.73, "bonded": "C to 1 Ni (×2); O to 2 Ni; Si to 3 Ni"}, "top": {"eV_against_the_top_on_the_structures_mesh": 0.0, "parting_O14–Si15_Å": 2.38, "bonded": "C to 1 Ni (×2); O to 2 Ni; O to 1 Ni; Si to 4 Ni"}, "after": {"eV_against_the_top_on_the_structures_mesh": -0.09, "parting_O14–Si15_Å": 3.03, "bonded": "C to 1 Ni (×2); O to 2 Ni; O to 1 Ni; Si to 3 Ni"}}, "at_the_top": {"bonds_to_the_slab_Å": {"C5–Ni(s)": [1.99], "O6–Ni(s)": [1.98, 2.01], "C7–Ni(s)": [2.07], "O14–Ni(s)": [2.06], "Si15–Ni(s)": [2.15, 2.16, 2.4, 2.82]}, "own_bonds_Å": {"C1–C5": 1.51, "C5–O6": 1.37, "C5–C7": 1.49, "C7–C9": 1.43, "C9–C10": 1.5, "C9–O14": 1.3, "Si15–H16": 1.5}, "bader_charge_e": -0.21, "bader_charges_e": {"C1": 0.02, "C5": 0.47, "O6": -1.01, "C7": -0.14, "C9": 0.69, "C10": 0.01, "O14": -1.15, "Si15": 1.31}, "work_function_eV": {"clean": 5.33, "with_it": 4.24}, "d_band_centre_of_the_bonded_atoms_when_clean_eV": -1.46, "moment_of_the_cell_μB": {"clean": 41.45, "with_it": 39.51}, "largest_move_of_a_slab_atom_Å": 0.15, "wavenumbers_cm-1": "123i 77 95 118 138 179 189 198 210 229 242 283 299 371 383 399 427 476 505 531 580 599 727 813 902 939 974 985 990 1117 1169 1179 1315 1333 1339 1365 1406 1410 1417 1426 2092 2898 2919 2973 2973 2984 3034 3043", "structure_Å": "C1 0.00 0.00 2.88; H2 0.94 0.57 2.94; H3 0.22 -1.04 2.58; H4 -0.47 -0.02 3.89; C5 -0.97 0.64 1.92; O6 -2.06 -0.15 1.62; C7 -1.32 2.07 2.06; H8 -2.33 2.25 2.46; C9 -0.34 3.07 2.36; C10 -0.71 4.32 3.10; H11 -0.16 5.19 2.70; H12 -0.41 4.19 4.16; H13 -1.79 4.52 3.06; O14 0.93 2.84 2.15; Si15 2.90 4.07 1.65; H16 3.06 4.17 3.14; Ni(s) -0.34 0.68 0.03; Ni(s) -1.65 -1.44 0.13; Ni(s) -2.95 0.66 0.05; Ni(s) -1.61 2.82 0.15; Ni(s) 0.91 2.83 0.09; Ni(s) 2.02 5.05 -0.04; Ni(s) 3.37 2.75 -0.01; Ni(s) 4.51 4.95 0.09"}}, "run_times": ["a search for a fragment's poses with the learned potential PET-MAD (80 atoms): 676 s on 16 vCPUs (Intel Xeon).", "a search for a step's saddles with the learned potential PET-MAD (80 atoms): 2,318 s on 16 vCPUs (Intel Xeon).", "rev-vdW-DF2 search for a saddle and its ends in our DFT code, with the learned potential PET-MAD choosing the steps (80 atoms): 1,844 s on 16 vCPUs (AMD EPYC).", "rev-vdW-DF2 relaxation of a slab in our DFT code (64 atoms): 78 s on 16 vCPUs (AMD EPYC).", "rev-vdW-DF2 single point on a slab in our DFT code, with a search for lower electronic states, 3 runs (64 to 80 atoms): 145 to 699 s each on 16 vCPUs (AMD EPYC, Intel Xeon).", "r²SCAN+rVV10 single point on a slab in our DFT code, with a search for lower electronic states, 2 runs (64 to 80 atoms): 550 to 1,694 s each on 16 vCPUs (Intel Xeon).", "optB88-vdW single point on a slab in our DFT code, with a search for lower electronic states, 2 runs (64 to 80 atoms): 158 to 422 s each on 16 vCPUs (AMD EPYC, Intel Xeon).", "RPBE single point on a slab in our DFT code, with a search for lower electronic states, 2 runs (64 to 80 atoms): 315 to 316 s each on 16 vCPUs (Intel Xeon).", "searches for saddles and their ends with a learned potential, and not DFT (80 atoms): 22 s on one shared H100.", "rev-vdW-DF2 force constants of an adsorbate by finite differences in our DFT code, 3 runs (80 atoms): 484 to 1,221 s each on 16 vCPUs (AMD EPYC, Intel Xeon)."]}